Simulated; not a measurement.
{"formula": "PdCuAu2", "space_group": "P4/mmm", "property": "plasma frequency and Fermi velocity", "method": {"name": "r²SCAN", "program": "The DFT code and BoltzTraP2 26.3.1", "known_error": "In our tests on 28 metals, its plasma frequencies missed the measured ones by 13% in the median and were mostly too high, most of all in the magnets Fe and FeSn, at 1.7 and 2.6 times the measured."}, "notes": ["BoltzTraP2 interpolated the bands from 312 irreducible k-points. The sums over the Fermi surface are at 300 K, without spin–orbit coupling. The plasma frequency is Drude's, unscreened. All electrons are taken to have one mean free path λ, which isn't calculated. Correlations that make electrons heavier are left out."], "values": {"plasma_frequency_eV": 6.71, "rms_fermi_velocity_1e5_m_per_s": 10.1, "resistivity_times_mean_free_path_1e-16_ohm_m2": 11.4, "lowest_plasma_frequency_eV": 6.54, "highest_plasma_frequency_eV": 7.04, "resistivity_times_mean_free_path_along_best_axis_1e-16_ohm_m2": 11.1, "resistivity_times_mean_free_path_along_worst_axis_1e-16_ohm_m2": 11.5}, "structure": {"cell": {"a": 2.933, "c": 7.132}, "sites": [["Pd", "1a", 0, 0, 0], ["Cu", "1b", 0, 0, 0.5], ["Au", "2h", 0.5, 0.5, 0.2669]], "relaxed_in": "r²SCAN", "starting_structure": "a calculated one from the Alexandria database"}, "ground_state": {"method": "r²SCAN", "program": "dft", "energy_above_hull_meV_per_atom": 13, "magnetic_order": "none"}, "notes_on_the_results": {"notes": ["The plasma frequency is 6.54 eV in the ab plane and 7.04 along c, with a root mean square of 6.71. On their own k-mesh, these sums have 0.26 states per eV and atom at the Fermi level.", "The resistivity times λ is 11.5 × 10⁻¹⁶ Ω m² in the ab plane and 11.1 along c, with a harmonic mean of 11.4."]}, "run_times": {"this_property": ["r²SCAN single point with band energies, 3 runs (4 atoms, 726 k-points): from 11 s (bands at 320 k-points) to 15 s (bands at 312 k-points) on 4 vCPUs (Intel Xeon), summing to 40 s.", "BoltzTraP2, band interpolation and Boltzmann transport, 2 runs (4 atoms): 9 s (4 bands, 312 irreducible k-points) and 10 s (5 bands, 126 irreducible k-points) on 4 vCPUs (AMD EPYC).", "Together these used 3.9 vCPU-minutes."]}}